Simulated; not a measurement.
{"formula": "Y2ZrIn", "space_group": "P4/mmm", "property": "magnetic ground state among collinear orders", "method": {"name": "r²SCAN", "program": "dft", "known_error": "On metals with no moment on V to Ni or in an f shell in our tests, it told rightly whether a magnet has a net moment or is an antiferromagnet in 4 of 7, gave moments to 7 of 18 that have no magnetic order, and made weak magnets' moments several times too large. Its competing phases and elements may have used any of our builds. Put on one zero, their energies agreed within 0.13 meV per atom in nine of ten, but about one magnetic run in fifty ended in another state."}, "notes": ["The moments are spins alone, and a site's is that within a sphere whose radius is about 0.4 of its atom's shortest bond.", "r²SCAN can give a metal moments that are too large, or that the real one lacks, and can choose the wrong order."], "caution": "Some of these results are doubtful; see the notes after them.", "values": {"magnetic_order": "antiferromagnetic", "kind_of_order_is_decided_in_this_method": true, "net_moment_μB_per_formula_unit": 0.0, "site_moments_μB": {"Zr": [1.07, -1.07], "In": [0.06, -0.06]}, "list_of_orders": [{"order": "the ground state's order (spins opposed in all of the Zr–Zr pairs at 4.70 Å and none at 4.78 Å)", "energy_meV_per_magnetic_atom": -14.5}, {"order": "parallel spins", "energy_meV_per_magnetic_atom": 0}, {"order": "spins opposed in none of the Zr–Zr pairs at 4.70 Å and half at 4.78 Å", "energy_meV_per_magnetic_atom": 45}, {"order": "spins opposed in all of the Zr–Zr pairs at 4.70 Å and half at 4.78 Å", "energy_meV_per_magnetic_atom": 67}]}, "structure": {"cell": {"a": 4.781, "c": 4.695}, "sites": [["Y", "2e", 0, 0.5, 0.5], ["Zr", "1a", 0, 0, 0], ["In", "1c", 0.5, 0.5, 0]], "relaxed_in": "r²SCAN", "starting_structure": "a calculated one from the Alexandria database"}, "ground_state": {"method": "r²SCAN", "program": "dft", "energy_above_hull_meV_per_atom": 116}, "notes_on_the_results": {"notes": ["By their coarse meshes of k-points, the list's energies can be several meV off.", "Spins are opposed in all of the Zr–Zr pairs at 4.70 Å and in none at 4.78 Å. The spins form alternating (001) layers, 4.7 Å apart.", "This is the lowest state found from eight collinear starts. The list's distances and energies, per Zr, are from rougher runs with fewer k-points, on the structure relaxed from parallel spins. With the full k-points, and relaxed only where that promised a gain, this state lies 20 meV per Zr below parallel spins. Relaxing this order promised next to no gain, so its structure is the one to which the parallel start relaxed. The list leaves out further states, from +102 up."]}}